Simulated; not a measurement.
{"formula": "ScCuZn2", "space_group": "Cmcm", "property": "electric field gradients and quadrupole couplings", "method": {"name": "r²SCAN", "program": "dft", "known_error": "In our tests on 74 crystals, 83 quadrupole couplings of various elements lay typically 10% from the measured ones, and within 25% four times in five, though small ones can be far off."}, "notes": ["The gradients are for atoms at rest. Vzz is the tensor's principal value of largest size. A coupling is the size of eQVzz/h, for the isotope's tabulated quadrupole moment Q (Stone, IAEA, INDC(NDS)-0833, 2021)."], "caution": "Some of these results are doubtful; see the notes after them.", "structure": {"cell": {"a": 4.055, "b": 9.101, "c": 6.736}, "sites": [["Sc", "4c", 0, 0.073, 0.25], ["Cu", "4c", 0, 0.7817, 0.25], ["Zn", "8f", 0, 0.3644, 0.0571]], "relaxed_in": "r²SCAN", "starting_structure": "a calculated one from the Alexandria database"}, "values": {"sites": {"Sc": {"Vzz_1e21_V_per_m2": 1.86, "asymmetry": 0.11, "isotope": "45Sc", "quadrupole_coupling_size_MHz": 9.87, "highest_NQR_line_MHz": 2.11}, "Cu": {"Vzz_1e21_V_per_m2": 4.09, "asymmetry": 0.32, "Vzz_axis": "along b (towards a neighbouring Sc)", "isotope": "63Cu", "quadrupole_coupling_size_MHz": 21.8, "highest_NQR_line_MHz": 11.1}, "Zn": {"Vzz_1e21_V_per_m2": -2.79, "asymmetry": 0.96, "isotope": "67Zn", "quadrupole_coupling_size_MHz": 8.23, "highest_NQR_line_MHz": 2.19}}}, "ground_state": {"method": "r²SCAN", "program": "dft", "energy_above_hull_meV_per_atom": 17, "magnetic_order": "none"}, "notes_on_the_results": {"notes": ["By Löwdin's projections, Cu's d orbitals hold 9.75 electrons, and dxy + dx²−y² − (dxz + dyz)/2 − dz² is +0.02, with z along the axis of Vzz. These counts move charge from anions to cations, so they compare only between sites with like neighbours, and to about 0.03 electron. A positive imbalance makes Vzz more positive, but uneven p orbitals, which aren't counted, often outweigh it.", "At Sc and Zn, a coarser mesh of k-points may change the gradient by up to a quarter, or by 0.04 × 10²¹ V/m² where it is small.", "Where the asymmetry is near 1, Vzz's sign and axis say little.", "The remaining notes are on the crystal's structure and ground state.", "Learned potentials relaxed some other structures of this formula and put them higher, and DFT didn't calculate them, so one may still be lower."]}, "run_times": {"this_property": ["r²SCAN single point with electric field gradients, 2 runs (8 atoms): 13 s (1,470 k-points) and 23 s (3,240 k-points) on 16 vCPUs (AMD EPYC).", "r²SCAN single point (8 atoms, 800 k-points): 33 s on 4 vCPUs (AMD EPYC).", "Together these used 12 vCPU-minutes."]}}